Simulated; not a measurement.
{"formula": "LiCe2Ag3S6", "space_group": "C2/m", "property": "orbital make-up of the electronic states", "method": {"name": "r²SCAN, with Löwdin's projections of the states", "program": "our DFT code", "known_error": "In our tests on 61 crystals, our DFT code and VASP agreed within 0.05 eV on a centre and 1 point on a share nine times in ten, but another choice of orbitals often changes a share by 10 to 60% of itself, and typically moves a centre by 0.1 eV, or by 0.3 for an early metal's d and 0.7 for a metal's p."}, "notes": ["Our DFT code projects the states on free atoms' orbitals, made orthogonal by Löwdin's method, and our own script averages over energy, so counts and shares are approximate.", "A shell's centre is the mean energy of the middle 80% of its filled states, over all its element's atoms, and its marks are the means around their 10% and 90% points. Its count includes its share of the bonds, so a formally empty shell has one too.", "Energies are from the valence-band top, and states are counted down to −12 eV, or −17 for Ce 5d and S 3p. A shell may have gaps between its marks, so its centre is a mean and needn't be a level. Weight in a distant band can pull a mark far out, and the centre too.", "The shares of the highest filled and the lowest empty state are means over any states that are degenerate with them. Those within 0.3 eV can differ, since a flatter band nearby can outweigh that state.", "The rest of the states lies in shells that aren't named, such as most elements' outer s, or in no orbital, as between the atoms. Most metals' empty p shells aren't projected on, so their neighbours' counts and shares take in part of that weight.", "The d shell of Ce is wide enough to take in part of the neighbours' states, so its weight in the filled states can be too high.", "These states are calculated without spin–orbit coupling, which would split Ce 4f.", "The remaining notes are on the crystal's structure and ground state.", "r²SCAN leaves the 4f electron of trivalent Ce at the Fermi level, which can make an insulator a metal. A partly filled 4f shell has several states in r²SCAN, and a calculation can end in one that is up to 0.1 eV per atom above the lowest.", "r²SCAN puts Cu's and Ag's filled d levels too high, so such a compound's gap is typically 0.6 to 1.1 eV too narrow, and can close."], "caution": "The crystal's structure or ground state is in some doubt; see the notes after the results.", "structure": {"cell": {"a": 16.152, "b": 4.116, "c": 7.677, "beta": 99.6}, "sites": [["Li", "2a", 0, 0, 0], ["Ag", "2c", 0, 0, 0.5], ["Ag", "4i", 0.3312, 0, 0.1664], ["Ce", "4i", 0.3447, 0, 0.6813], ["S", "4i", 0.1674, 0, 0.0895], ["S", "4i", 0.1691, 0, 0.5664], ["S", "4i", 0.4934, 0, 0.2441]], "relaxed_in": "r²SCAN", "starting_structure": "a calculated one from the Alexandria database"}, "values": {"filled_shells": {"Ag 4d": {"electrons_per_atom": 9.8, "centre_eV": -3.27, "lower_mark_eV": -4.3, "upper_mark_eV": -1.5}, "Ce 5d": {"electrons_per_atom": 2.1, "centre_eV": null, "lower_mark_eV": null, "upper_mark_eV": -1.2}, "Ce 4f": {"electrons_per_atom": 1.1, "centre_eV": -1.16, "lower_mark_eV": -2.8, "upper_mark_eV": -0.3}, "S 3p": {"electrons_per_atom": 4.7, "centre_eV": -2.6, "lower_mark_eV": -4.4, "upper_mark_eV": -0.6}}, "shares_within_0.3_eV_of_the_valence_band_top_percent": {"S 3p": 61, "Ag 4d": 21, "Ce 4f": 11, "Ce 5d": 3, "the rest": 4}, "shares_within_0.3_eV_of_the_conduction_band_bottom_percent": {"Ce 4f": 95, "S 3p": 2, "Ce 5d": 1, "the rest": 1}, "shares_of_the_highest_filled_state_percent": {"S 3p": 64, "Ag 4d": 18, "Ce 4f": 12, "Ce 5d": 6, "the rest": 1}, "shares_of_the_lowest_empty_state_percent": {"Ce 4f": 99, "the rest": 1}}, "ground_state": {"method": "r²SCAN", "program": "our DFT code", "energy_above_hull_meV_per_atom": 51, "magnetic_order": "none"}, "notes_on_the_results": {"notes": ["Part of Ce 5d lies far down, among the s bands, which pull its lower mark down to −12.4 eV, and can pull its centre too, which comes out at −4.21 eV, so neither is given as a value.", "The remaining notes are on the crystal's structure and ground state.", "Its Ce comes out tetravalent, with no moment, which is doubtful in a compound without N, O, F or Cl: in our tests Ce was trivalent in all 30 such compounds that had a gap and a measured structure, though most of their formulas ask for that. So the real crystal, if it exists, may have moments on Ce, and then a narrower gap or none, whatever the method's usual error."]}, "run_times": {"this_property": ["Our DFT code, r²SCAN single point with density of states (12 atoms, 256 k-points, 1,568-point k-mesh for the density of states): 79 s on 16 vCPUs (Intel Xeon)."]}}